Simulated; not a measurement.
{"formula": "Tl3SrZn2F9", "space_group": "P-3m1", "property": "effective masses", "method": {"name": "r²SCAN without spin–orbit coupling or phonons, as the bare bands' conductivity masses, averaged over each edge's carriers at 300 K", "program": "The DFT code and BoltzTraP2 26.3.1"}, "notes": ["A carrier's mass is the harmonic mean over directions.", "The distance to the next band is the least at one k-point, among the states within 0.1 eV of the edge.", "Spin–orbit coupling on its heavy atoms can change the masses markedly.", "The remaining notes are on the crystal's structure and ground state.", "Without spin–orbit coupling, the gap in r²SCAN of a halide of Tl or Pb is typically about 10% too narrow.", "With spin–orbit coupling a gap in r²SCAN is usually too narrow, so it needn't be nearer the real one than the gap without."], "caution": "Some of these results are doubtful; see the notes after them.", "values": {"electron_mass_mₑ": 0.51, "electron_masses_by_direction_mₑ": {"in the ab plane": 0.52, "along c": 0.5}, "electron_density_of_states_mass_mₑ": 1.2, "effective_density_of_conduction_states_at_300_K_per_cm3": 3.1e+19, "conduction_bottom_at": "L", "distance_to_the_next_conduction_band_eV": 0.83, "hole_mass_mₑ": 3.2, "hole_masses_by_direction_mₑ": {"in the ab plane": 2.3, "along c": 24}, "hole_density_of_states_mass_mₑ": 5.7, "effective_density_of_valence_states_at_300_K_per_cm3": 3.4e+20, "valence_top_at": "H", "distance_to_the_next_valence_band_eV": 0.25}, "structure": {"cell": {"a": 5.996, "c": 7.734}, "sites": [["Tl", "1a", 0, 0, 0], ["Tl", "2d", "1/3", "2/3", 0.2876], ["Sr", "1b", 0, 0, 0.5], ["Zn", "2d", "1/3", "2/3", 0.8432], ["F", "3e", 0.5, 0, 0], ["F", "6i", 0.1746, 0.8254, 0.6996]], "relaxed_in": "r²SCAN", "starting_structure": "a calculated one from the Alexandria database"}, "ground_state": {"method": "r²SCAN", "program": "dft", "energy_above_hull_meV_per_atom": 32, "magnetic_order": "none"}, "notes_on_the_results": {"on_the_method": {"known_error": "We have no test on bands as narrow as its holes', whose masses depend strongly on the functional, and whose real carriers often hop as small polarons."}}, "run_times": {"this_property": ["r²SCAN single point with band energies (15 atoms, 36 k-points, bands at 38 k-points): 20 s on 4 vCPUs (Intel Xeon).", "r²SCAN single point with band energies, 5 runs (15 atoms, 36 k-points): from 10 s (bands at 156 k-points) to 28 s (bands at 320 k-points) on 16 vCPUs, summing to 81 s.", "BoltzTraP2, band interpolation and Boltzmann transport (15 atoms, 6 bands, 591 irreducible k-points): 17 s on 4 vCPUs (AMD EPYC).", "Together these used 24 vCPU-minutes."]}}